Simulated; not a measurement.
{"formula": "Bi2CuSbS5", "space_group": "Cmc2_1", "property": "refractive index and optical absorption", "method": {"name": "r²SCAN with spin–orbit coupling, by independent particles, with the shift that would give HSE06's gap without the coupling, and without excitons, local fields or phonons", "program": "dft", "known_error": "In our tests it missed 15 measured gaps of compounds of Tl, Pb or Bi by 0.4 eV on average, mostly too low, and eight refractive indices were 4% too high."}, "notes": ["Each transition is smeared by 0.1 eV, which limits how well an onset is placed.", "The remaining notes are on the crystal's structure and ground state.", "The ground state's two gaps alone don't show whether spin–orbit coupling has inverted the bands.", "r²SCAN puts Cu's and Ag's filled d levels too high, so such a compound's gap is typically 0.6 to 1.1 eV too narrow, and can close.", "With spin–orbit coupling a gap in r²SCAN is usually too narrow, unless the bands are inverted, so it needn't be nearer the real one than the gap without."], "caution": "Some of these results are doubtful; see the notes after them.", "values": {"refractive_index_at_long_wavelengths": 3.69, "electronic_permittivity": 13.6, "refractive_index_at_589_nm": 4.28, "refractive_index_at_589_nm_by_polarisation": {"along a": 4.54, "along b": 4.24, "along c": 4.04}, "birefringence_at_long_wavelengths": 0.502, "birefringence_at_589_nm": 0.498, "abbe_number": null, "onset_of_direct_absorption_at_1_per_μm_eV": 1.03, "onset_above_band_gap_eV": 0.15, "onset_of_direct_absorption_at_10_per_μm_eV": 1.67, "direct_absorption_at_589_nm_per_μm": 29, "efficiency_of_an_ideal_solar_cell_0.5_μm_thick_by_direct_absorption_percent": 25.6}, "structure": {"cell": {"a": 3.904, "b": 17.755, "c": 12.23}, "sites": [["Bi", "4a", 0, 0.084, 0], ["Bi", "4a", 0, 0.112, 0.3926], ["Cu", "4a", 0, 0.4278, 0.1997], ["Sb", "4a", 0, 0.229, 0.6421], ["S", "4a", 0, 0.0474, 0.5988], ["S", "4a", 0, 0.2962, 0.9566], ["S", "4a", 0, 0.3029, 0.2682], ["S", "4a", 0, 0.3702, 0.6598], ["S", "4a", 0, 0.4844, 0.3692]], "relaxed_in": "r²SCAN", "starting_structure": "a calculated one from the Alexandria database"}, "ground_state": {"method": "r²SCAN", "program": "dft", "energy_above_hull_meV_per_atom": 64, "magnetic_order": "none"}, "notes_on_the_results": {"notes": ["Every transition is moved up by 0.49 eV, which without the coupling would make the least direct gap 1.24 eV, as in HSE06. The coupling narrows r²SCAN's least direct gap by 0.36 eV, to 0.38 eV, which the shift makes 0.88 eV. It narrows r²SCAN's band gap by 0.36 eV, and the same change turns the 1.24 eV in HSE06 into 0.88 eV.", "Some polarisation reaches 1 per μm at 0.97 eV, and at 1.27 eV all of them do, a spread of 0.30 eV. By axis, it is first reached at 0.97 eV along a, 1.27 eV along b and 0.98 eV along c.", "Up to 8 eV, the mean ε₂, smoothed by 0.1 eV, has a peak of 14 at 2.6 eV.", "Light of 589 nm lies above the direct gap, so the index there is the real part of a complex one, which we haven't tested and which can change fast with the wavelength. The mean index doesn't rise from 656 nm to 486, where it is 4.58 and 3.88, so it has no Abbe number.", "Sunlight (AM1.5G) offers 52.1 mA/cm² above the band gap of 0.88 eV, of which a film 500 nm thick on a mirror, with no reflection at its front, absorbs 47.4. With only the radiative loss of a perfect absorber with that gap, a film's efficiency would be 25.6%. That is as uncertain as the absorption near the edge.", "Without the coupling, by the same functional and shift, absorption would reach 1 per μm at 1.40 eV, which is 0.16 eV above its band gap of 1.24 eV; the spread between polarisations would be 0.22 eV; at 589 nm the absorption would be 8.6 per μm and the index 4.47; a film's efficiency would be 28.7%.", "The shift exceeds the unshifted direct gap with the coupling, so the strength of the absorption near the edge is uncertain. The coupling could be strong enough here to have inverted the bands, which this crystal's symmetry wouldn't show. If it has, this isn't an ordinary insulator's spectrum.", "HSE06's own gap with the coupling is 0.77 eV, where this spectrum takes 0.88."]}, "run_times": {"this_property": ["r²SCAN single point (18 atoms, 24 k-points): 15 s on 4 vCPUs (AMD EPYC).", "HSE06 single point with band energies (18 atoms, 60 k-points, bands at 5 k-points): 39 s on 32 vCPUs (AMD EPYC).", "HSE06 single point (18 atoms, 60 k-points): 30 s on 32 vCPUs (AMD EPYC).", "r²SCAN+SOC single point with band energies (18 atoms, 40 k-points, with a search for the band edges over many further k-points): 32 s on 16 vCPUs (AMD EPYC).", "r²SCAN+SOC ground state and band symmetries (18 atoms, 128 k-points): 4.8 min on 16 vCPUs (AMD EPYC).", "r²SCAN+SOC single point with independent-particle optics (18 atoms, 144 k-points, 1,152-point k-mesh for the optics, 346 bands): 15 min on 16 vCPUs (AMD EPYC).", "r²SCAN single point with independent-particle optics (18 atoms, 144 k-points, 1,152-point k-mesh for the optics, 173 bands): 3.2 min on 16 vCPUs (Intel Xeon).", "r²SCAN single point with independent-particle optics (18 atoms, 80 k-points, 173 bands, k·p interpolation between the k-points): 2.3 min on 4 vCPUs (AMD EPYC).", "Together these used 7.1 vCPU-hours."]}}